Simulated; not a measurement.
{"formula": "HgCdGeO4", "space_group": "Cmcm", "property": "effective masses", "method": {"name": "r²SCAN without spin–orbit coupling or phonons, as the bare bands' conductivity masses, averaged over each edge's carriers at 300 K", "program": "The DFT code and BoltzTraP2 26.3.1"}, "notes": ["A carrier's mass is the harmonic mean over directions.", "The distance to the next band is the least at one k-point, among the states within 0.1 eV of the edge.", "Coordinates of k are in the reciprocal axes of the conventional cell.", "The remaining notes are on the crystal's structure and ground state.", "The gap of an oxide of Zn, Cd, In or tetravalent Sn in r²SCAN is often half the real one."], "caution": "Some of these results are doubtful; see the notes after them.", "structure": {"cell": {"a": 5.908, "b": 9.541, "c": 6.749}, "sites": [["Hg", "4c", 0, 0.3049, 0.25], ["Cd", "4a", 0, 0, 0], ["Ge", "4c", 0, 0.64, 0.25], ["O", "8f", 0, 0.2436, 0.548], ["O", "8g", 0.2386, 0.5288, 0.25]], "relaxed_in": "r²SCAN", "starting_structure": "a calculated one from the Alexandria database"}, "values": {"electron_mass_mₑ": 0.27, "electron_masses_by_direction_mₑ": {"along c": 0.18, "along b": 0.36, "along a": 0.37}, "electron_density_of_states_mass_mₑ": 0.28, "effective_density_of_conduction_states_at_300_K_per_cm3": 3.7e+18, "conduction_bottom_at": "Γ", "distance_to_the_next_conduction_band_eV": 2.41, "hole_mass_mₑ": 2.1, "hole_masses_by_direction_mₑ": {"along c": 1.3, "along a": 1.7, "along b": 8.9}, "hole_density_of_states_mass_mₑ": 2.5, "effective_density_of_valence_states_at_300_K_per_cm3": 9.8e+19, "valence_top_at": "zone-boundary point k = (0, 1, 0)", "distance_to_the_next_valence_band_eV": 0.16}, "ground_state": {"method": "r²SCAN", "program": "dft", "energy_above_hull_meV_per_atom": 13, "magnetic_order": "none"}, "notes_on_the_results": {"notes": ["The gap of these bands, 1.24 eV, is well under HSE06's with spin–orbit coupling, 2.31, so a light band's mass is probably too light."], "on_the_method": {"known_error": "These bands' gap is far from HSE06's, which our tests don't cover, and a light band's mass can then be off by a factor of two or more."}}, "run_times": {"this_property": ["r²SCAN single point with band energies, 2 runs (14 atoms, 48 k-points): 10 s (bands at 75 k-points) and 11 s (bands at 60 k-points) on 4 vCPUs (AMD EPYC).", "r²SCAN single point with band energies, 4 runs (14 atoms, 48 k-points): from 9 s (bands at 111 k-points) to 20 s (bands at 320 k-points) on 16 vCPUs (Intel Xeon), summing to 57 s.", "BoltzTraP2, band interpolation and Boltzmann transport (14 atoms, 5 bands, 447 irreducible k-points): 32 s on 4 vCPUs (AMD EPYC).", "Together these used 19 vCPU-minutes."]}}